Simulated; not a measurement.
{"formula": "Cs2Co2Mo3O12", "space_group": "P2_12_12_1", "property": "refractive index and optical absorption", "method": {"name": "r²SCAN+U by independent particles, moved to HSE06's gap, without excitons, local fields, phonons or spin–orbit coupling", "program": "dft", "known_error": "We have no test on magnets, and in our tests on 54 other crystals with direct gaps over 1.2 eV, it missed the refractive index measured below the gap by 3% on average."}, "notes": ["In a magnet one shift for all transitions is crude, and those within an ion's own shell, which colour many such crystals, are missing.", "The onsets share the error of HSE06's gap. In our tests on 44 magnetic insulators of 3d metals, HSE06 missed the measured gap, mostly an edge of absorption, by 0.7 eV on average, and was usually too wide.", "Coordinates of k are in the reciprocal axes of the conventional cell.", "The remaining notes are on the crystal's structure and ground state.", "In our tests on oxides, the gap in r²SCAN with a U missed measured ones by 0.5 eV on average, and was about as often too wide as too narrow.", "r²SCAN+U can choose the wrong magnetic order, or give one to a crystal that really has none.", "With a U, an order of the d orbitals can distort a crystal far more than it really does."], "caution": "The crystal's structure or ground state is in some doubt; see the notes after the results.", "structure": {"cell": {"a": 10.858, "b": 10.866, "c": 10.883}, "sites": [["Cs", "4a", 0.0448, 0.0427, 0.0404], ["Cs", "4a", 0.1805, 0.3209, 0.6787], ["Co", "4a", 0.1134, 0.8886, 0.3853], ["Co", "4a", 0.1629, 0.6616, 0.8374], ["Mo", "4a", 0.0269, 0.1988, 0.3773], ["Mo", "4a", 0.1219, 0.9717, 0.6967], ["Mo", "4a", 0.1978, 0.3761, 0.026], ["O", "4a", 0.0155, 0.0439, 0.3279], ["O", "4a", 0.0198, 0.548, 0.7765], ["O", "4a", 0.041, 0.3314, 0.0169], ["O", "4a", 0.0488, 0.7911, 0.2333], ["O", "4a", 0.0509, 0.723, 0.9815], ["O", "4a", 0.1051, 0.8176, 0.7435], ["O", "4a", 0.1689, 0.9846, 0.5412], ["O", "4a", 0.181, 0.2456, 0.3961], ["O", "4a", 0.2149, 0.7387, 0.4504], ["O", "4a", 0.2247, 0.5164, 0.9477], ["O", "4a", 0.2344, 0.0477, 0.7867], ["O", "4a", 0.2471, 0.3945, 0.1789]], "relaxed_in": "r²SCAN+U (U = 2.3 eV on Co and 2.7 eV on Mo)", "starting_structure": "a calculated one from the Materials Project"}, "values": {"refractive_index_at_long_wavelengths": 1.95, "electronic_permittivity": 3.82, "refractive_index_at_589_nm": 2.01, "birefringence_at_long_wavelengths": 0.001, "birefringence_at_589_nm": 0.001, "abbe_number": 24, "onset_of_direct_absorption_at_1_per_μm_eV": 4.01, "onset_above_band_gap_eV": 0.03, "onset_of_direct_absorption_at_10_per_μm_eV": 4.5, "direct_absorption_at_589_nm_per_μm": 0, "efficiency_of_an_ideal_solar_cell_0.5_μm_thick_by_direct_absorption_percent": 0.0}, "ground_state": {"method": "r²SCAN+U", "program": "dft", "energy_above_hull_meV_per_atom": 0, "magnetic_order": "antiferromagnetic", "kind_of_order_is_decided_in_this_method": false}, "notes_on_the_results": {"notes": ["Every transition is moved up by 0.74 eV, which makes the least direct gap 3.99 eV, as in HSE06. That is also its band gap, to within 0.02 eV.", "The transition across r²SCAN+U's least direct gap, at a point near k = (0.22, 0.11, 0.22), is forbidden or nearly so: its Kane energy 2|p|²/m is under 0.01 eV. The first transition at that point whose mean Kane energy is 1 eV or more lies 1.64 eV higher.", "Some polarisation reaches 1 per μm at 4.00 eV, and at 4.08 eV all of them do, a spread of 0.08 eV. By axis, it is first reached at 4.00 eV along a, 4.00 eV along b and 4.08 eV along c.", "Up to 11 eV, the mean ε₂, smoothed by 0.1 eV, has peaks of 1.5 at 4.7 eV, 5.9 at 5.9 eV and 3.7 at 7.9 eV.", "The remaining notes are on the crystal's structure and ground state.", "The crystal's relaxation began in space group P2_13 with 76 atoms in the primitive cell, and didn't keep that symmetry.", "The magnetic order is undecided, since the lowest states are too close to rank with confidence."]}, "run_times": {"this_property": ["HSE06 single point with band energies (76 atoms, 4 k-points, bands at 3 k-points, spin-polarised): 5.3 min on 32 vCPUs (Intel Xeon).", "r²SCAN+U single point with independent-particle optics (76 atoms, 36 k-points, 18-point k-mesh for the optics, 689 bands, k·p interpolation between the k-points, spin-polarised): 10 min on 16 vCPUs (AMD EPYC).", "r²SCAN+U single point with independent-particle optics (76 atoms, 36 k-points, 1 k-point for the optics, 226 empty bands, spin-polarised): 80 min on 16 vCPUs (Intel Xeon).", "Together these used 27 vCPU-hours."]}}